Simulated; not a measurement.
{"formula": "Li2TaO3", "space_group": "C2/m", "property": "refractive index and optical absorption", "method": {"name": "r²SCAN by independent particles, moved to HSE06's gap, without excitons, local fields, phonons or spin–orbit coupling", "program": "dft", "known_error": "In our tests on 54 crystals with direct gaps over 1.2 eV, it missed the refractive index measured below the gap by 3% on average, while Abbe numbers were about a quarter too high, and absorption near the edge was often only half the measured."}, "notes": ["The onsets share the error of HSE06's gap. In our tests on 150 semiconductors to which it gave 1 to 4 eV, HSE06 missed the measured gap by 0.3 eV on average, and was up to about 1 eV too narrow in ionic ones.", "Coordinates of k are in the reciprocal axes of the conventional cell."], "structure": {"cell": {"a": 5.231, "b": 8.78, "c": 5.247, "beta": 108.02}, "sites": [["Li", "2a", 0, 0, 0], ["Li", "2d", 0, 0.5, 0.5], ["Li", "4g", 0, 0.3443, 0], ["Ta", "4h", 0, 0.15, 0.5], ["O", "4i", 0.2545, 0, 0.765], ["O", "8j", 0.2365, 0.1743, 0.274]], "relaxed_in": "r²SCAN", "starting_structure": "a calculated one from the Alexandria database"}, "values": {"refractive_index_at_long_wavelengths": 2.19, "electronic_permittivity": 4.86, "refractive_index_at_589_nm": 2.75, "refractive_index_at_589_nm_by_polarisation": {"at 33° from c": 2.09, "at 15° from a": 2.6, "along b": 3.55}, "birefringence_at_long_wavelengths": 0.556, "birefringence_at_589_nm": 1.453, "abbe_number": null, "onset_of_direct_absorption_at_1_per_μm_eV": 2.04, "onset_above_band_gap_eV": 0.57, "onset_of_direct_absorption_at_10_per_μm_eV": 2.08, "direct_absorption_at_589_nm_per_μm": 13, "efficiency_of_an_ideal_solar_cell_0.5_μm_thick_by_direct_absorption_percent": 13.3}, "ground_state": {"method": "r²SCAN", "program": "dft", "energy_above_hull_meV_per_atom": 103, "magnetic_order": "none"}, "notes_on_the_results": {"notes": ["Every transition is moved up by 0.84 eV, which makes the least direct gap 2.04 eV, as in HSE06. The band gap in HSE06 is 1.47 eV, and without phonons nothing is absorbed between the two.", "The transition across r²SCAN's least direct gap, at a point near k = (0.4, 0.47, −0.6), is weak: its Kane energy 2|p|²/m is 0.14 eV, as a mean over polarisations. The first transition at that point whose mean Kane energy is 1 eV or more lies 2.88 eV higher. But absorption is strong just above that gap, so the transition across the least direct gap doesn't describe the edge.", "The polarisations' onsets lie close together: their spread, from where one reaches 1 per μm to where all do, is 0.04 eV.", "Up to 9 eV, the mean ε₂, smoothed, has peaks of 3.0 at 2.2 eV, 0.93 at 3.1 eV, 5.3 at 4.9 eV and 4.1 at 7.4 eV.", "Light of 589 nm lies above the direct gap, so the index there is the real part of a complex one, which we haven't tested and which can change fast with the wavelength. The mean index doesn't rise from 656 nm to 486, where it is 2.45 and 2.00, so it has no Abbe number.", "The mean indices, the absorption, its onsets and the efficiency are from n and k averaged over the three principal polarisations, whose permittivities are the eigenvalues of the complex tensor. The electronic permittivity is the mean of those eigenvalues in the static limit, and so needn't be the mean index squared. At 589 nm the three polarisations have indices of 2.11, 2.59 and 3.55, and coefficients 4πk/λ of 1.9, 7.9 and 28 per μm. Where the polarisations differ much, a real film or powder can be far from their mean, depending on its grains' size and orientation.", "Sunlight (AM1.5G) offers 30.2 mA/cm² above the band gap of 1.47 eV, of which a film 500 nm thick on a mirror, with no reflection at its front, absorbs 12.6 by direct transitions. With only the radiative loss of a perfect absorber with that gap, a film's efficiency would be 13.3%. With so indirect a gap a real film also absorbs with a phonon's help, as silicon does, and could be far more efficient.", "The remaining notes are on the crystal's structure and ground state.", "At its size, the gap in r²SCAN is typically 20 to 40% too narrow, by our tests, and can be under half the real one."]}, "run_times": {"this_property": ["HSE06 single point with band energies (12 atoms, 135 k-points, bands at 5 k-points): 17 s on 16 vCPUs (AMD EPYC).", "r²SCAN single point with independent-particle optics, 2 runs (12 atoms, 288 k-points): 18 s (1 k-point for the optics, 26 empty bands) and 3.6 min (40 empty bands) on 4 vCPUs (AMD EPYC).", "Together these used 20 vCPU-minutes."]}}